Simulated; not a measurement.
{"formula": "Hf3Ni4Bi4", "space_group": "I-42m", "property": "doping limits", "method": {"name": "r²SCAN supercells of the charged native defects, at one k-point, corrected for their size, and set against HSE06's band edges", "program": "VASP 6.6.1, with our DFT code for the band edges and the permittivity, and pydefect 0.10.1 for the correction", "known_error": "Where two crystals' limits differed by 0.75 eV or more, the one with the lower value had reached the higher measured carrier density in 26 of 26 p-type pairs, mostly against three oxides, and 36 of 47 n-type ones, and in wide gaps the limits can be too hopeful by 0.7 eV or more."}, "notes": ["A limit is the Fermi level at which the first of these native defects costs nothing, and says nothing of whether a dopant dissolves or is shallow.", "The remaining notes are on the crystal's structure and ground state.", "Without spin–orbit coupling, the gap in r²SCAN of a compound of Pb, Bi or Po can be far wider than the real one, as it is in PbTe and Bi₂Te₃."], "structure": {"cell": {"a": 6.18, "c": 12.161}, "sites": [["Hf", "2a", 0, 0, 0], ["Hf", "4d", 0, 0.5, 0.25], ["Ni", "8i", 0.2339, 0.2339, 0.1305], ["Bi", "4c", 0, 0.5, 0], ["Bi", "4e", 0, 0, 0.2686]], "relaxed_in": "r²SCAN", "starting_structure": "a calculated one from the Open Quantum Materials Database"}, "values": {"host_band_gap_eV": 0.56, "p_type_limit_above_valence_band_eV": 0.24, "n_type_limit_below_conduction_band_eV": -0.5, "growth_for_these_limits": "the best for each doping"}, "ground_state": {"method": "r²SCAN", "program": "our DFT code", "energy_above_hull_meV_per_atom": 0, "magnetic_order": "none"}, "notes_on_the_results": {"notes": ["The limits are from vacancies of Hf, Ni and Bi; interstitial Hf, Ni and Bi; the antisites Hf on Ni, Hf on Bi, Ni on Hf, Ni on Bi, Bi on Hf and Bi on Ni. Net charges are in brackets, with any spin. The elements' usual charges are no guide here, so each is taken with its electrons paired at growing charges of both signs, up to one that is too great for it, and beyond 4 only as far as its ions' full charges lead. Unpaired electrons are tried where one of those states has a level for them. A listed state needn't be the defect's stable one anywhere in the gap, and at a high charge may include carriers that the host traps beside it. High spins are tried on an added Ni atom, but seldom on those around a defect. A defect that rebuilds its bonds in a way that wasn't calculated may cost less, which would make a limit too hopeful. The supercell has 55 atoms, and its images lie 11.5 Å apart. There, at one mean-value k-point, away from Γ, VASP relaxed 234 defect structures with PBEsol, and then, with r²SCAN, each defect's best at each charge that it held. A relaxation stops, often at its first step in the second functional, once it is predicted to gain under 4 meV more in the first or 8 meV in the second, and that gain is counted. One that runs out of steps may have up to 50 meV left. The size correction (after Kumagai and Oba) uses a static permittivity of 24 to 25 by axis.", "Aligned by the mean electrostatic potential, HSE06's valence-band top lies 0.13 eV below r²SCAN's, and its conduction-band bottom 0.07 eV below r²SCAN's, whose gap is 0.49 eV with the supercell's settings. These values leave out spin–orbit coupling, which hardly changes the ground state's gap. The chemical potentials are bounded by the crystal's competing phases, calculated in our DFT code with r²SCAN at 0 K. Any lower form of its own formula is ignored.", "p-type limit: 0.24 eV, counted from the valence-band top into the gap. With the Fermi level there, interstitial Hf (4+) costs nothing. This gap is too narrow, beside the method's error, to tell whether p-type doping is hindered. This is in the growth that favours p-type doping most, with chemical potentials, counted from the elements at 0 K, of −0.81 eV for Hf, −0.40 eV for Ni and 0.00 eV for Bi, in equilibrium with elemental Bi and solid HfNi₃ from the Materials Project.", "In that growth, with the Fermi level at the valence-band top, the formation energies, in the order in which the donors would pin it, are −0.97 eV for interstitial Hf (4+), 0.00 eV for Hf on Ni (4+), 0.20 eV for interstitial Bi (3+), 0.80 eV for interstitial Bi (4+, spin 1/2), 0.93 eV for Bi on Ni (3+), 1.87 eV for interstitial Ni (3+, spin 1/2), 1.25 eV for interstitial Ni (2+, spin 1), 2.52 eV for Hf on Bi (4+, spin 1/2), 2.63 eV for interstitial Ni (4+), 3.31 eV for Hf on Bi (5+), 2.83 eV for Hf on Bi (3+), 3.85 eV for Ni on Hf (4+), 4.15 eV for Bi on Hf (4+, spin 1/2), 3.20 eV for Ni on Hf (3+, spin 1/2), 3.62 eV for Bi on Hf (3+), 1.22 eV for interstitial Ni (+, spin 1/2), 2.55 eV for Hf on Bi (2+, spin 1/2), 6.46 eV for Ni on Bi (5+), 4.06 eV for Ni on Bi (3+), 3.02 eV for Ni on Hf (2+), 4.88 eV for the Bi vacancy (3+), 3.49 eV for the Hf vacancy (2+), 3.65 eV for Ni on Bi (2+, spin 1/2), 2.01 eV for Bi on Ni (+), 2.17 eV for Hf on Bi (+), 4.44 eV for the Bi vacancy (2+, spin 1/2), 2.24 eV for Bi on Hf (+, spin 1), 2.78 eV for Ni on Hf (+, spin 1/2), 3.13 eV for Ni on Bi (+), 3.21 eV for the Hf vacancy (+, spin 3/2) and 4.03 eV for the Bi vacancy (+). Where a defect costs more at a greater charge, by these energies it never takes that charge with the Fermi level in the gap. Interstitial Hf (4+) has 4 Ni at 2.64 Å and 2 Bi at 2.99 Å.", "n-type limit: −0.50 eV, counted from the conduction-band bottom into the gap, and so inside the band. Only with the Fermi level there would the Hf vacancy (4−) cost nothing. This is in the growth that favours n-type doping most, with chemical potentials, counted from the elements at 0 K, of −0.71 eV for Hf, −0.47 eV for Ni and 0.00 eV for Bi, in equilibrium with elemental Bi and solid HfNiBi from Alexandria. The limit depends on how stable solid HfNiBi really is, for which only a predicted structure was used.", "In that growth, with the Fermi level at the conduction-band bottom, the formation energies, in the order in which the acceptors would pin it, are 1.99 eV for the Hf vacancy (4−), 2.06 eV for the Hf vacancy (3−, spin 1/2), 3.73 eV for Ni on Hf (4−), 4.09 eV for Ni on Bi (4−, spin 1/2), 3.21 eV for Ni on Hf (3−, spin 1/2), 2.32 eV for the Hf vacancy (2−), 3.54 eV for Ni on Bi (3−, spin 1), 3.04 eV for Ni on Hf (2−, spin 1), 1.56 eV for Bi on Hf (−), 4.76 eV for the Bi vacancy (3−), 3.25 eV for Ni on Bi (2−, spin 3/2), 2.22 eV for Hf on Bi (−), 4.46 eV for the Bi vacancy (2−, spin 1/2), 2.53 eV for the Hf vacancy (−, spin 3/2), 2.81 eV for Ni on Hf (−, spin 3/2), 2.87 eV for Bi on Ni (−), 2.95 eV for interstitial Bi (−), 3.18 eV for Ni on Bi (−, spin 1) and 4.18 eV for the Bi vacancy (−). Where a defect costs more at a greater charge, by these energies it never takes that charge with the Fermi level in the gap. Around the Hf vacancy (4−), its 4 nearest Ni (at first 2.63 Å away) move about 0.2 Å outwards, and its 6 nearest Bi (at first 3.04 to 3.10 Å away) move about 0.15 Å inwards.", "The Hf vacancy (4+), the Hf vacancy (3+), the Ni vacancy (2+), the Ni vacancy (+), Hf on Bi (7+), Hf on Bi (6+), Ni on Bi (4+) and Bi on Hf (2+) are left out, since each doesn't hold that charge here, and takes electrons from the valence band or from distant atoms. Interstitial Hf (2+), interstitial Bi (+), interstitial Bi (2+), Hf on Ni (2+), Bi on Ni (2+), the Ni vacancy (2−), the Ni vacancy (−), interstitial Hf (2−), interstitial Hf (−), interstitial Ni (2−), interstitial Ni (−), interstitial Bi (3−), interstitial Bi (2−), Hf on Ni (2−), Hf on Ni (−), Hf on Bi (3−), Hf on Bi (2−), Bi on Hf (3−), Bi on Hf (2−), Bi on Ni (3−) and Bi on Ni (2−) are left out, since each doesn't hold that charge here, and gives electrons to the conduction band or to distant atoms. Whether a defect holds a charge was tested only in PBEsol or r²SCAN, so a state that is left out might be held with the Fermi level between r²SCAN's band edge and HSE06's. A hole or an electron in a wide orbital that is made of a band's own states is taken to move with that band's edge from r²SCAN to HSE06. The formation energies above include that change, which is 0.78 eV for the Hf vacancy (2+), 0.52 eV for the Hf vacancy (+, spin 3/2), 0.26 eV for the Bi vacancy (3+), 0.13 eV for the Bi vacancy (2+, spin 1/2), 0.52 eV for interstitial Ni (4+), 0.26 eV for interstitial Ni (3+, spin 1/2), 0.13 eV for interstitial Bi (4+, spin 1/2), 0.26 eV for Hf on Bi (3+), 0.52 eV for Hf on Bi (5+), 0.26 eV for Hf on Bi (2+, spin 1/2), 0.26 eV for Hf on Bi (4+, spin 1/2), 0.26 eV for Ni on Hf (2+), 0.52 eV for Ni on Hf (4+), 0.26 eV for Ni on Hf (3+, spin 1/2), 0.26 eV for Ni on Bi (3+), 0.52 eV for Ni on Bi (5+), 0.26 eV for Ni on Bi (2+, spin 1/2), 0.26 eV for Bi on Hf (+, spin 1), 0.52 eV for Bi on Hf (3+), 0.65 eV for Bi on Hf (4+, spin 1/2), −0.13 eV for Bi on Ni (+), 0.26 eV for the Hf vacancy (2−), 0.26 eV for the Hf vacancy (−, spin 3/2), 0.13 eV for the Hf vacancy (3−, spin 1/2), −0.13 eV for the Bi vacancy (−), −0.27 eV for the Bi vacancy (3−), −0.13 eV for the Bi vacancy (2−, spin 1/2), −0.13 eV for interstitial Bi (−), −0.13 eV for Hf on Bi (−) and −0.13 eV for Bi on Ni (−)."]}, "run_times": {"this_property": ["Our DFT code, r²SCAN single point (11 atoms, 36 k-points): 15 s on 4 vCPUs (Intel Xeon).", "Our DFT code, HSE06 single point with band energies (11 atoms, 75 k-points, bands at 8 k-points): 2.6 min on 16 vCPUs (AMD EPYC).", "Our DFT code, r²SCAN single point with band energies (11 atoms, 75 k-points, bands at 4 k-points): 20 s on 4 vCPUs (Intel Xeon).", "Our DFT code, r²SCAN DFPT Γ-point phonons, permittivity and Born charges with their ground state (11 atoms, 5×5×5 k-mesh, 7×7×7 k-mesh for the density and further k-points of its own for the field's response): 3.6 min on 16 vCPUs (Intel Xeon).", "pydefect, finite-size charge corrections, 302 runs: 1 to 4 s each on 4 vCPUs, summing to 11 min.", "Its runs, timed or not, include those on the perfect crystal, and any on an element, but not those behind its hull of competing phases."]}}